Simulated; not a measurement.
{"formula": "TiNiSn", "space_group": "Pnma", "property": "plasma frequency and Fermi velocity", "method": {"name": "r²SCAN", "program": "The DFT code and BoltzTraP2 26.3.1", "known_error": "In our tests on 28 metals, its plasma frequencies missed the measured ones by 13% in the median and were mostly too high, most of all in the magnets Fe and FeSn, at 1.7 and 2.6 times the measured."}, "notes": ["BoltzTraP2 interpolated the bands from 440 irreducible k-points. The sums over the Fermi surface are at 300 K, without spin–orbit coupling. The plasma frequency is Drude's, unscreened. All electrons are taken to have one mean free path λ, which isn't calculated. Correlations that make electrons heavier are left out."], "caution": "The crystal's structure or ground state is in some doubt; see the notes after the results.", "structure": {"cell": {"a": 6.494, "b": 4.169, "c": 7.313}, "sites": [["Ti", "4c", 0.0045, 0.25, 0.2338], ["Ni", "4c", 0.1325, 0.25, 0.572], ["Sn", "4c", 0.2399, 0.25, 0.9085]], "relaxed_in": "r²SCAN", "starting_structure": "a guess, made by putting other elements into a known structure and scaling its cell"}, "values": {"plasma_frequency_eV": 2.08, "rms_fermi_velocity_1e5_m_per_s": 2.04, "resistivity_times_mean_free_path_1e-16_ohm_m2": 24.4, "lowest_plasma_frequency_eV": 1.92, "highest_plasma_frequency_eV": 2.26, "resistivity_times_mean_free_path_along_best_axis_1e-16_ohm_m2": 20.6, "resistivity_times_mean_free_path_along_worst_axis_1e-16_ohm_m2": 26.8}, "ground_state": {"method": "r²SCAN", "program": "dft", "energy_above_hull_meV_per_atom": 232, "magnetic_order": "none"}, "notes_on_the_results": {"notes": ["The plasma frequency is 2.26 eV along b, 2.03 along a and 1.92 along c, with a root mean square of 2.08. On their own k-mesh, these sums have 0.66 states per eV and atom at the Fermi level.", "The resistivity times λ is 20.6 × 10⁻¹⁶ Ω m² along b, 26.8 along a and 26.8 along c, with a harmonic mean of 24.4.", "The remaining notes are on the crystal's structure and ground state.", "Started from a learned potential's guess instead, DFT relaxes the crystal into another form, with space group P6_3/mmc and 15.87 Å³ per atom, which is 40 meV per atom lower.", "The crystal lies 232 meV per atom above another structure of this formula, one from the Materials Project in space group F-43m."]}, "run_times": {"this_property": ["r²SCAN single point with band energies, 5 runs (12 atoms, 224 k-points): from 8 s (bands at 81 k-points) to 26 s (bands at 320 k-points) on 16 vCPUs, summing to 73 s.", "BoltzTraP2, band interpolation and Boltzmann transport, 3 runs (12 atoms): from 4 s (6 bands, 81 irreducible k-points) to 5 s (8 bands, 192 irreducible k-points) on 4 vCPUs (Intel Xeon), summing to 13 s.", "Together these used 20 vCPU-minutes."]}}